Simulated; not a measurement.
{"what": "Modifying a surface, as before an etch: added I, on bare NiSi(010), in the setting Pnma, whose b is the shortest axis", "coverage": "8 I atoms in the cell, which is 7.1 per nm², or 2 for each (1×1) cell of the unreconstructed face", "series": "The coverage changes, through 1, 4, 8 and 12 in the cell.", "method": "Plane-wave PAW DFT in our DFT code, with a smooth cutoff centred on 570 eV, a shifted 3×3 mesh, a dipole correction, and Gaussian smearing of 0.2 eV, extrapolated to zero. Slabs and gases were relaxed in r²SCAN+rVV10. RPBE and rev-vdW-DF2 are single points on the r²SCAN+rVV10 structures and lattice, and of those only rev-vdW-DF2 has dispersion. The cell keeps the untreated lattice, so a modified layer can be strained. Energies have no zero-point, thermal or spin–orbit terms, and none is a barrier. Each slab's energy had a search for lower electronic states, spin-polarised ones included. Each gas is the lowest of a few shapes, in each functional's own lowest spin, which needn't be the measured ground state.", "starting_surface": "Ni₄₀Si₄₀, over 112.9 Å². The slab was cut from the bulk crystal, with 5 atomic layers. The lowest 2 are held at the bulk's places. This five-layer slab takes a (1×2) distortion of up to 0.5 Å, which is calculated and not a measured one, and an adsorbate can change it.", "search": "Basin hopping with short anneals, on the learned potentials PET-MAD-XS and PET-MAD-S (1.6), which have no spin, tried 9,653 structures, with the added atoms on the surface, in its bonds and beneath it. From the lowest, 400 more were tried on another learned potential. The lowest structures with other added elements were also tried here, first on a learned potential. The surface's own atoms could move, but none was added or lost. A structure didn't count if a molecule had come off, if two like added atoms had bonded, if one lay among the held atoms, or if it stood over 6 Å above the starting top. DFT calculated 20 of them and relaxed 9, with PET-MAD-S choosing the optimiser's steps. DFT ranked them without spin, apart from the few that had a search for lower states, and then tried 11 of the others again with spin. The lowest in this cell needn't be the real surface's form, nor one that it can reach.", "known_errors": "This surface's values haven't been checked against measurements. On elemental metals, r²SCAN+rVV10 overbound 14 measured adatoms by a mean 12% of their bonds (0.41 eV), and RPBE erred by 5%. Against nine measured enthalpies of reactions among main-group gases, the bare electronic energies were off by a mean 2% (0.16 eV) in r²SCAN+rVV10, 8% in RPBE, 5% in rev-vdW-DF2 and 2% in HSE06. Against four of tungsten's fluorides, which also lack spin–orbit coupling, r²SCAN+rVV10 overbound by a mean 7% (0.9 eV). Removal energies haven't been checked against measurements, and aren't etch rates. They can jump by several eV between coverages, with how well the hole heals. Of about 1,600 whose remaining atoms another calculation also reached, a fifth were over 10% lower with the rest in its lowest known form. RPBE's removal energies can be far below the others'. In one test each on Si, TiN and HfO₂, relaxing the slabs in RPBE at its own volume raised them by 1, 5 and 19% (up to 0.65 eV), which closed under a fifth of that difference. A second search, twice as hard and from another seed, ended over 0.05 eV a cell above or below the first in 3 of 78 plain overlayers, and in 33 of 76 rebuilt layers. Those 33 differed by a median 3% of the mean reaction energy (0.04 eV), and four by over 10%. On the same structures and one k-point, VASP differed from our DFT code by a mean 0.7% in both 173 reaction energies (0.01 eV) and 100 removal energies (0.03 eV). Lower structures can still have been missed. A rebuilt layer's shift of levels depends on the structure that its search ended in, which all the methods share. In 76 such layers a second search moved it by a mean 22% (0.24 eV) in r²SCAN+rVV10, and by up to 2 eV, with a change of sign. It moved 78 plain overlayers' shifts by a mean 4%, and seven of those by 0.05 to 0.5 eV.", "lowest_structure_in_r²SCAN+rVV10": "Back bonds broken in the cell: 9. Added atoms that lie beneath a neighbour: 0. Atoms other than H, N, O, S and halogens that lie over 1.2 Å from the starting places that they best match: 2 Si (up to 4.2 Å). New bonds among the surface's own atoms: 4 Si–Si.", "reaction_energies_eV (negative is downhill)": [{"reaction": "1/2 I₂(g) → I(surface)", "mean_from_the_starting_surface": {"r²SCAN+rVV10": -1.58, "RPBE": -0.88, "rev-vdW-DF2": -1.44}, "methods_on_its_sign": "they agree", "mean_from_4_to_8_in_the_cell": {"r²SCAN+rVV10": -1.43, "RPBE": -0.77, "rev-vdW-DF2": -1.33}}, {"reaction": "I(g) → I(surface)", "mean_from_the_starting_surface": {"r²SCAN+rVV10": -2.62, "RPBE": -1.87, "rev-vdW-DF2": -2.55}, "methods_on_its_sign": "they agree"}, {"reaction": "HI(g) → I(surface) + 1/2 H₂(g)", "mean_from_the_starting_surface": {"r²SCAN+rVV10": -1.53, "RPBE": -0.84, "rev-vdW-DF2": -1.43}, "methods_on_its_sign": "they agree"}], "taking_off_an_atom": {"about": "The energy to take one atom of the surface into the gas, alone or with ligands from within 5 Å. PET-MAD-S ranked up to 12 unlike atoms that have enough within that reach, mostly with only their own and the nearest others, and DFT relaxed what the easiest of those left behind. That had no further search, so each value is an upper bound on its reaction's energy in this cell. A lone atom was taken from a modified site. Bonds and moves are net changes, since a like atom can drop into the hole. Only these products were tried.", "from_this_surface": [{"leaves_as": "NiI(g)", "its_unpaired_electrons_in_r²SCAN+rVV10": 1, "energy_eV": {"r²SCAN+rVV10": 5.02, "RPBE": 3.46, "rev-vdW-DF2": 4.95}, "methods_on_the_sign": "they agree", "bonds_cut": {"Ni–Si": 4, "Ni–I": 2}, "its_ligands": "It had 1 of its 1 ligand, but by the net change it left 1 of those behind, and took 1 from other atoms.", "atoms_tried": 6, "largest_move_of_the_rest_Å": 0.49}, {"leaves_as": "NiI₂(g)", "its_unpaired_electrons_in_r²SCAN+rVV10": 2, "energy_eV": {"r²SCAN+rVV10": 3.96, "RPBE": 2.05, "rev-vdW-DF2": 4.15}, "methods_on_the_sign": "they agree", "bonds_cut": {"Ni–Si": 4, "Ni–I": 3}, "its_ligands": "It had 1 of its 2 ligands, but by the net change it left 1 of those behind, and took 2 from other atoms.", "atoms_tried": 5, "largest_move_of_the_rest_Å": 0.5}, {"leaves_as": "SiI₄(g)", "its_unpaired_electrons_in_r²SCAN+rVV10": 0, "energy_eV": {"r²SCAN+rVV10": 4.32, "RPBE": 1.46, "rev-vdW-DF2": 4.11}, "methods_on_the_sign": "they agree", "bonds_cut": {"Ni–Si": 2, "Si–Si": 2, "Ni–I": 4, "Si–I": 1}, "net_bonds_gained_by_the_rest": {"Si–I": 1}, "its_ligands": "It had 1 of its 4 ligands, and took 3 from other atoms.", "atoms_tried": 4, "largest_move_of_the_rest_Å": 1.55}], "from_the_starting_surface": [{"leaves_as": "Ni(g)", "its_unpaired_electrons_in_r²SCAN+rVV10": 2, "energy_eV": {"r²SCAN+rVV10": 5.79, "RPBE": 5.2, "rev-vdW-DF2": 5.89}, "methods_on_the_sign": "they agree", "bonds_cut": {"Ni–Si": 4}, "atoms_tried": 3, "largest_move_of_the_rest_Å": 0.39, "with_the_rest_in_its_lowest_known_form": {"about": "Another calculation reached a lower structure of the remaining atoms, by taking NiO off the surface with added O (1 in the cell). Getting there from this one may take several hops, which weren't calculated.", "energy_eV": {"r²SCAN+rVV10": 5.63, "RPBE": 5.11, "rev-vdW-DF2": 5.75}}}]}, "the_modified_layer": {"about": "All in r²SCAN+rVV10, as means over each group. For the surface's own atoms, two numbers are the values before and after the modification. Bonds are judged by distance. A back bond joins two of the starting surface's atoms, other than H and terminal groups, and counts as broken once it's 25% longer or another atom has gone into it. ICOHP (more negative for a stronger covalent bond, and not a bond energy) and the bond order ICOBI come from our DFT code's own, still provisional projection, and compare only between bonds of the same elements. Bader's charges are left out where their basins are in doubt. Löwdin's depend on the projection, and show only trends.", "added_atoms": [{"atoms": "2 I, bonded to 1 Si", "height_over_those_Å": 2.46, "Bader_charge_e": -0.51, "Löwdin_charge_e": -0.05, "I–Si": {"length_Å": 2.461, "ICOHP_eV": -5.45, "ICOBI": 0.92}}, {"atoms": "2 I, bonded to 1 Ni", "height_over_those_Å": 2.5, "Bader_charge_e": -0.37, "Löwdin_charge_e": -0.32, "I–Ni": {"length_Å": 2.535, "ICOHP_eV": -2.0, "ICOBI": 0.35}}, {"atoms": "2 I, bonded to 2 Ni", "height_over_those_Å": 1.81, "Bader_charge_e": -0.19, "Löwdin_charge_e": 0.05, "I–Ni": {"length_Å": 2.588, "ICOHP_eV": -1.56, "ICOBI": 0.26}}, {"atoms": "2 I, bonded to 1 Ni and 1 Si", "height_over_those_Å": 1.79, "Bader_charge_e": -0.37, "Löwdin_charge_e": 0.09, "I–Si": {"length_Å": 2.531, "ICOHP_eV": -4.54, "ICOBI": 0.77}, "I–Ni": {"length_Å": 2.588, "ICOHP_eV": -1.78, "ICOBI": 0.28}}], "lowest_and_highest_added_atom_over_the_starting_top_Å": [1.75, 3.69], "mean_distance_to_the_nearest_like_added_atom_Å": {"I": 3.92}, "the_surface's_atoms": [{"atoms": "8 Ni, bonded to 1 I of the added atoms", "rise_Å": 0.07, "Bader_charge_e": [-0.41, -0.32], "change_of_Löwdin_charge_e": 0.0, "back_bonds_an_atom": {"before": 4.5, "kept": 4.0, "broken": 0.5}, "kept_back_bonds": {"to": "Si", "length_Å": [2.285, 2.294], "ICOHP_eV": [-2.15, -2.12], "ICOBI": [0.354, 0.334]}}, {"atoms": "4 Si, bonded to 1 I of the added atoms", "rise_Å": 0.59, "Bader_charge_e": [0.29, 0.69], "change_of_Löwdin_charge_e": 0.2, "back_bonds_an_atom": {"before": 5.0, "kept": 3.2, "broken": 1.8, "new": {"Si": 1.0}}, "kept_back_bonds": {"to": "Ni, Si", "length_Å": [2.347, 2.328], "ICOHP_eV": [-2.25, -2.16], "ICOBI": [0.372, 0.338]}}], "broken_back_bonds_in_the_cell": 9}, "levels_eV": {"work_function_before_and_after": {"r²SCAN+rVV10": [4.78, 5.25], "RPBE": [4.55, 4.98], "rev-vdW-DF2": [4.87, 5.24]}, "its_change": {"r²SCAN+rVV10": 0.47, "RPBE": 0.43, "rev-vdW-DF2": 0.37}}, "other_structures": {"others_that_r²SCAN+rVV10_relaxed_to_within_0.01_to_0.2_eV_a_cell": 0, "some_with_other_sites_or_bonds (which needn't be the next lowest)": [{"r²SCAN+rVV10_energy_above_this_one_eV_a_cell": 0.26, "added_atoms": "4 I bonded to 1 Ni and 1 Si; 2 I bonded to 1 Ni; 2 I bonded to 1 Ni and 2 Si. Broken bonds of the surface's own: 4."}]}, "structure": {"about": "Relaxed in r²SCAN+rVV10, in Cartesian Å, and without its 32 deepest atoms.", "cell": [[10.179, 0.0, 0.0], [0.0, 11.095, 0.0], [0.0, 0.0, 26.0]], "added": ["I 6.30 0.28 12.30", "I 1.21 5.83 12.30", "I 2.14 10.33 11.21", "I 7.23 4.79 11.21", "I 4.82 7.62 10.41", "I 9.90 2.07 10.41", "I 8.59 8.41 10.37", "I 3.50 2.85 10.37"], "others": ["Si 6.23 0.29 9.84", "Si 1.14 5.84 9.84", "Ni 2.40 10.03 8.71", "Ni 7.49 4.48 8.71", "Si 4.05 0.52 8.70", "Si 9.15 6.07 8.70", "Ni 5.06 9.54 8.70", "Ni 10.14 3.99 8.70", "Si 6.59 2.33 8.64", "Si 1.50 7.88 8.64", "Ni 7.62 10.08 8.62", "Ni 2.53 4.53 8.62", "Si 4.22 6.01 8.55", "Si 9.31 0.47 8.55", "Ni 4.94 3.86 8.49", "Ni 10.03 9.41 8.49", "Si 3.45 8.83 7.12", "Si 8.54 3.29 7.12", "Si 0.95 10.71 7.05", "Si 6.04 5.16 7.05", "Si 6.00 10.60 7.01", "Si 0.91 5.05 7.01", "Ni 7.67 1.06 6.99", "Ni 2.58 6.61 6.99", "Si 3.38 3.18 6.96", "Si 8.47 8.72 6.96", "Ni 2.65 1.03 6.93", "Ni 7.74 6.58 6.93", "Ni 5.13 1.70 6.93", "Ni 0.04 7.25 6.92", "Ni 5.11 7.31 6.88", "Ni 0.02 1.76 6.88", "Ni 10.13 9.39 5.38", "Ni 5.04 3.84 5.38", "Ni 7.57 4.48 5.35", "Ni 2.49 10.02 5.35", "Ni 5.03 9.36 5.34", "Ni 10.12 3.82 5.34", "Si 1.64 2.32 5.33", "Si 6.73 7.87 5.33", "Si 1.64 7.88 5.33", "Si 6.73 2.33 5.33", "Ni 2.49 4.52 5.32", "Ni 7.58 10.06 5.32", "Si 4.17 6.00 5.30", "Si 9.26 0.45 5.30", "Si 4.17 0.42 5.29", "Si 9.26 5.97 5.29"]}, "run_times": ["r²SCAN+rVV10 relaxation of the starting surface in our DFT code, with other functionals' single points (80 atoms): 3,146 s on 16 vCPUs (Intel Xeon).", "r²SCAN+rVV10 relaxations of a gas in our DFT code, with other functionals' single points, 8 runs (1 to 5 atoms): 29 to 3,287 s each on 8 vCPUs (AMD EPYC, Intel Xeon).", "relaxations with the treatment undone, on the learned potential PET-MAD-S (1.6): 23 s on 32 vCPUs (AMD EPYC 9755).", "r²SCAN+rVV10 relaxations of the surfaces that products leave behind, in our DFT code, with other functionals' single points, 3 runs (79 to 86 atoms): 815 to 3,934 s each on 32 vCPUs (AMD EPYC 9755, Intel Xeon).", "basin hopping on the learned potentials PET-MAD-XS and PET-MAD-S (1.6), 2 runs (88 atoms): 1,762 to 2,276 s each on 16 vCPUs (AMD EPYC).", "random changes to structures, with no calculation, 2 runs: 6 to 9 s each on 4 vCPUs (AMD EPYC, Intel Xeon).", "relaxations with a learned potential, and not DFT, 3 runs (88 atoms): 1 to 20 s each on one shared H100.", "r²SCAN+rVV10 relaxations of a coverage's candidates in our DFT code, with other functionals' single points, 2 runs (88 atoms): 2,511 to 4,666 s each on 32 vCPUs (AMD EPYC, Intel Xeon)."]}